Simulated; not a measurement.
{"material": "LaPt2", "space_group": "Fd-3m (227)", "method": "Plane-wave PAW DFT in our DFT code, on a perfect, fully ordered crystal, which may really be disordered, or stable only at another pressure or temperature. The main method, r²SCAN, relaxed it at 0 K within its space group, and searched its primitive cell for a lower electronic or magnetic state. Its Fermi surface is in r²SCAN, PBEsol, LAK (the meta-GGA of Lebeda, Aschebrock and Kümmel), HSE06 and r²SCAN with spin–orbit coupling, all from that structure and any moments, with no further search. Spin–orbit coupling is left out unless it's named. The interpolated bands were cut into sheets at a row of energies, for a thermal mean at 295 K, and Chambers's formula was summed over the electrons' semiclassical orbits on them, without magnetic breakdown. Except in any section on phonons, the scattering isn't calculated. Every state is assumed to have either the same mean free path λ or the same relaxation time, whose size then cancels from the weak-field Hall coefficient.", "definitions": "The Hall tensor R is that of E = (R B) × J, and is negative for electrons. Its mean is a third of its trace. The Hall density is 1/|eR|, from that mean, and counts the carriers only for a single round pocket. ρλ is the resistivity times an equal path, and its mean is that of the mean conductivity. The Hall mobility is the size of the mean R over the mean resistivity, so in an anisotropic metal it mixes directions. It's left out where the anisotropy is extreme, or puts it above the mobility for every choice of axes. The ballistic conductance is per area of the named plane. x lies along a, y in the plane of a and b, and z at right angles to both.", "tests": "Our tests, as shares of a Hall tensor's largest component (or of 0.5e-10 m³/C, if that is more), for assumed scattering: in the main method, finer meshes and sheets moved about 4,000 metals' tensors at 0 K by a median 0.3%, about one in 100 by over 10%, and the worst by 56%. Our own sum over the triangles stands in for the orbits where the usual sheets failed, where ρλ differs over tenfold between directions, or where the tensors at 0 and 295 K lie very far apart. In PBEsol, VASP with BoltzTraP2 repeated 131 cells of up to 8 atoms within a median 2.5% for equal paths and 5% for equal times, though a tenth were over about 20% off, and the worst 73%. The finer settings moved the mean transverse magnetoresistance at 100 T nm by a median 0.3% of itself and up to 20%, where it's over 0.001%. HSE06's k-mesh is twice as coarse as the others', and neither it nor the phonons' meshes were tested.", "lab_check": "Our Hall coefficients missed their lab check, which was fixed beforehand for equal paths. In 15 nonmagnetic compounds at room temperature, two of them silicides and none an aluminide, the main method's differed from the measured ones by a median 59%, with one sign wrong, and 5 of 14 elements' signs were wrong too. For equal times the compounds' differed by 57%, with no sign wrong. With the phonons' own scattering they differed by 39%, with no sign wrong, in the 14 that gave a value. Most of the measurements are of films or were read off figures, and three doubtful ones were left out. Other studies of three of our worst misses, which we looked for only afterwards, differ from those used by up to tenfold and lie nearer to ours, so these figures may overstate our errors up to twofold.", "series": ["The La–Pt system: Hall coefficients", "Crystals in Fd-3m with 4 Pt and 2 X in the primitive cell: Hall coefficients", "Crystals in Fd-3m with 2 La and 4 X in the primitive cell: Hall coefficients"], "with_the_phonons'_scattering": "Its phonons weren't calculated, so its stability is unchecked too.", "Hall_coefficient_at_295_K_for_assumed_scattering_1e-10_m3_C": {"r²SCAN": {"equal_mean_free_paths": 17.4, "equal_relaxation_times": 14.3}, "PBEsol": {"equal_mean_free_paths": 18.7, "equal_relaxation_times": 14.7}, "LAK": {"equal_mean_free_paths": 16.6, "equal_relaxation_times": 13.9}, "HSE06": {"equal_mean_free_paths": 20.6, "equal_relaxation_times": 17.7}, "r²SCAN with spin–orbit coupling": {"equal_mean_free_paths": 16.1, "equal_relaxation_times": 10.9}}, "its_mean_for_equal_paths": {"sign": "All 5 methods with a value have it positive, though they share that assumption.", "range_across_methods_1e-10_m3_C": 4.5, "as_percent_of_their_mean_size": 25.0}, "from_that_mean": {"r²SCAN": {"sign": "as of holes", "Hall_density_1e22_per_cm3": 0.359, "Hall_density_per_atom": 0.0716, "Hall_mobility_for_each_nm_of_path_cm2_V_s": 6.81}, "PBEsol": {"sign": "as of holes", "Hall_density_1e22_per_cm3": 0.334, "Hall_density_per_atom": 0.0666, "Hall_mobility_for_each_nm_of_path_cm2_V_s": 7.22}, "LAK": {"sign": "as of holes", "Hall_density_1e22_per_cm3": 0.376, "Hall_density_per_atom": 0.075, "Hall_mobility_for_each_nm_of_path_cm2_V_s": 6.55}, "HSE06": {"sign": "as of holes", "Hall_density_1e22_per_cm3": 0.302, "Hall_density_per_atom": 0.0603, "Hall_mobility_for_each_nm_of_path_cm2_V_s": 7.57}, "r²SCAN with spin–orbit coupling": {"sign": "as of holes", "Hall_density_1e22_per_cm3": 0.387, "Hall_density_per_atom": 0.0772, "Hall_mobility_for_each_nm_of_path_cm2_V_s": 5.92}}, "by_band_in_r²SCAN_for_equal_paths": {"about": "The bands near the Fermi level, upwards in energy, but for those with next to no part. Two that a screw axis sticks together on a face of the zone count as one.", "bands": [{"percent_of_the_conductivity": 0.2, "part_of_the_mean_Hall_coefficient_1e-10_m3_C": 0.221}, {"percent_of_the_conductivity": 10.1, "part_of_the_mean_Hall_coefficient_1e-10_m3_C": 4.53}, {"percent_of_the_conductivity": 60.0, "part_of_the_mean_Hall_coefficient_1e-10_m3_C": 14.6}, {"percent_of_the_conductivity": 29.7, "part_of_the_mean_Hall_coefficient_1e-10_m3_C": -1.98}]}, "magnetoresistance": {"about": "The rise of the resistivity in a field, in % and to no finer than 0.001, for equal paths. It depends only on the field times the path. A mean is over fields and currents along x, y and z. These values have no lab check.", "transverse_mean": {"r²SCAN": {"100 T nm": 1.6, "1000 T nm": 63.0}, "PBEsol": {"100 T nm": 1.8, "1000 T nm": 67.0}, "LAK": {"100 T nm": 1.6, "1000 T nm": 60.0}, "HSE06": {"100 T nm": 1.7, "1000 T nm": 65.0}, "r²SCAN with spin–orbit coupling": {"100 T nm": 1.4, "1000 T nm": 59.0}}, "longitudinal_mean": {"r²SCAN": {"100 T nm": 0.61, "1000 T nm": 13.0}, "PBEsol": {"100 T nm": 0.62, "1000 T nm": 14.0}, "LAK": {"100 T nm": 0.61, "1000 T nm": 13.0}, "HSE06": {"100 T nm": 0.58, "1000 T nm": 14.0}, "r²SCAN with spin–orbit coupling": {"100 T nm": 0.42, "1000 T nm": 10.0}}}, "Fermi_surface": {"r²SCAN": {"rho_lambda_1e-16_ohm_m2": 25.5, "mean_speed_1e5_m_s": 5.01, "ballistic_conductance_1e15_S_m2": {"(001)": 0.279, "(110)": 0.293, "(111)": 0.3}}, "PBEsol": {"rho_lambda_1e-16_ohm_m2": 25.9, "mean_speed_1e5_m_s": 4.6, "ballistic_conductance_1e15_S_m2": {"(001)": 0.277, "(110)": 0.289, "(111)": 0.294}}, "LAK": {"rho_lambda_1e-16_ohm_m2": 25.3, "mean_speed_1e5_m_s": 5.14, "ballistic_conductance_1e15_S_m2": {"(001)": 0.281, "(110)": 0.295, "(111)": 0.302}}, "HSE06": {"rho_lambda_1e-16_ohm_m2": 27.3, "mean_speed_1e5_m_s": 6.08, "ballistic_conductance_1e15_S_m2": {"(001)": 0.264, "(110)": 0.274, "(111)": 0.279}}, "r²SCAN with spin–orbit coupling": {"rho_lambda_1e-16_ohm_m2": 27.2, "mean_speed_1e5_m_s": 4.35, "ballistic_conductance_1e15_S_m2": {"(001)": 0.266, "(110)": 0.274, "(111)": 0.282}}}, "at_0_K": {"Hall_coefficient_1e-10_m3_C": {"r²SCAN": {"equal_mean_free_paths": 17.4, "equal_relaxation_times": 14.2}}, "largest_change_of_a_component_with_finer_meshes_and_sheets_in_r²SCAN": {"equal_mean_free_paths": {"1e-10_m3_C": 0.026, "percent_of_the_largest_component": 0.1}, "equal_relaxation_times": {"1e-10_m3_C": 0.026, "percent_of_the_largest_component": 0.2}}}, "copper_calculated_likewise": {"Hall_coefficient_at_295_K_1e-10_m3_C": {"with_the_phonons'_scattering": {"r²SCAN": -0.399, "PBEsol": -0.389, "RPBE": -0.477}, "equal_mean_free_paths": {"r²SCAN": -0.357, "PBEsol": -0.358, "LAK": -0.35, "HSE06": -0.375}, "equal_relaxation_times": {"r²SCAN": -0.452, "PBEsol": -0.453, "LAK": -0.444, "HSE06": -0.472}}, "transverse_magnetoresistance_at_100_T_nm_percent": {"r²SCAN": 0.027, "PBEsol": 0.027, "LAK": 0.027, "HSE06": 0.028}}, "structure_in_r²SCAN": {"conventional_cell": {"lengths_A": [7.8225, 7.8225, 7.8225], "angles_deg": [90.0, 90.0, 90.0]}, "primitive_vectors_A": [[0.0, 3.9113, 3.9113], [3.9113, 0.0, 3.9113], [3.9113, 3.9113, 0.0]], "fractional_sites": [["La", 0.75, 0.75, 0.75], ["La", 0.5, 0.5, 0.5], ["Pt", 0.125, 0.125, 0.125], ["Pt", 0.125, 0.125, 0.625], ["Pt", 0.125, 0.625, 0.125], ["Pt", 0.625, 0.125, 0.125]]}, "run_times": ["r²SCAN relaxation of the crystal, with a search for lower electronic states, in our DFT code (6 atoms): 85 s on 32 vCPUs (AMD EPYC 9755).", "r²SCAN Fermi sheets at 295 K, with their orbits in a magnetic field, in our DFT code (6 atoms): 332 s on 16 vCPUs (Intel Xeon).", "r²SCAN Fermi sheets at 0 K, with their orbits in a magnetic field, in our DFT code, 2 runs (6 atoms): 20 to 21 s each on 16 vCPUs (AMD EPYC, Intel Xeon).", "PBEsol Fermi sheets at 295 K, with their orbits in a magnetic field, in our DFT code (6 atoms): 73 s on 16 vCPUs (AMD EPYC).", "LAK Fermi sheets at 295 K, with their orbits in a magnetic field, in our DFT code (6 atoms): 198 s on 16 vCPUs (Intel Xeon).", "HSE06 Fermi sheets at 295 K, with their orbits in a magnetic field, in our DFT code (6 atoms): 88 s on 16 vCPUs (Intel Xeon).", "r²SCAN with spin–orbit coupling Fermi sheets at 295 K, with their orbits in a magnetic field, in our DFT code (6 atoms): 80 s on 16 vCPUs (AMD EPYC)."]}